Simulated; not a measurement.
{"title": "C (second layer) + Si (top layer) → C (top layer) + Si (second layer), on Cl-covered Si(001)-2×1, strained by +1.5% in its plane", "sort": "direct exchange between the top two layers", "process": "epitaxy on Si from the vapour, or its doping, pretreatment or contamination", "equation": "C (second layer) + Si (top layer) → C (top layer) + Si (second layer)", "surface": "Cl-covered Si(001)-2×1, strained by +1.5% in its plane: rows of dimers, eight to a cell. Each dangling bond bears Cl.", "series": [{"series": "direct exchange between the top two layers, as the cover changes (dopant: C; crystal: Si; face: (001)-2×1; strain: strained by +1.5% in its plane)", "what_changes": "the cover", "here": "Cl"}, {"series": "direct exchange between the top two layers, as the strain changes (dopant: C; crystal: Si; face: (001)-2×1; cover: Cl)", "what_changes": "the strain", "here": "strained by +1.5% in its plane"}, {"series": "direct exchange between the top two layers, as the dopant changes (crystal: Si; face: (001)-2×1; cover: Cl; strain: strained by +1.5% in its plane)", "what_changes": "the dopant", "here": "C"}], "method": {"slab": "The slab has 7 atomic layers, and was built, before its strain, at the bulk's r²SCAN+rVV10 lattice constants. Its lowest two layers are held, as is the underside's ending of H. The top's reconstruction and cover were chosen, and weren't tested against others. For this record DFT relaxed all but the 64 held atoms of the slab's 160 (Si₁₁₁CH₃₂Cl₁₆), in a periodic cell of 15.61 by 15.61 Å at 90° (2.44 nm²) that is 25 Å high.", "dft": "Plane-wave PAW DFT in our DFT code, with a cutoff of 510 eV (around which the plane waves fade out), the single k-point (0.25, 0.25), Gaussian smearing of 0.02 eV and a dipole correction. Structures were converged on r²SCAN+rVV10's own forces, to 0.03 eV/Å unless a doubt says otherwise, by our optimiser, in which a learned potential only chooses the next point. Each energy is then a single point with a search for lower electronic states, magnetic ones included. The values in HSE06-D3(BJ), rev-vdW-DF2, RPBE and ωB97M-V are such single points on r²SCAN+rVV10's structures, and not those methods' own minima or saddles. RPBE has no dispersion term, so can put a state that dispersion binds, as it does a large adsorbed molecule, far too high.", "search": "Paths were searched with the potential PET-MAD (PET-MAD-S 1.6, learned from r²SCAN without spin), with D3(BJ) added. It relaxed 32 chains of images to 2 given ends, and found 22 paths, repeats included. 3 of the lowest paths were then tried in DFT. The record gives one that runs downhill from the gas if there is one, and otherwise the lowest, preferring those without side reactions. Each saddle has a negative curvature in DFT, and was followed down on both sides. A lower path, or another reaction altogether, may exist.", "zero_point_terms": "They are harmonic, from the vibrations of 8 atoms at and around the reacting bonds, with all the others held. Each is for r²SCAN+rVV10's own states, and needn't suit a method whose value is between others.", "warnings": "The optimiser's points go through the program's interface for dynamics, which can warn of a trajectory's energy whenever the search jumps to an unrelated structure. A real change of electronic state at a given structure shows against its single point, and is then listed as a doubt."}, "known_errors": ["This sort of step hasn't been checked against measurements. Where 17 of our saddles' energies from the gas were set against experiments, mostly for small molecules on silicon and metals, r²SCAN+rVV10 was off by 0.38 eV on average (70% of their mean size), and too low in 16. On the same structures the error was 0.30 eV (55%) in rev-vdW-DF2, 0.28 eV (51%) in RPBE.", "In 94 random steps of this kind, a second search with two to four times the tries found a path more than 0.1 eV lower, or one with no barrier, in 6, where barriers averaged 1.0 eV. Six slower ones hadn't ended, and neither search can find a mechanism that wasn't among its routes.", "On our structures, mostly of non-metals, VASP's single points repeated 133 of r²SCAN+rVV10's barriers to 0.008 eV on average (1% of their mean size), and 159 reaction energies to 0.012 eV (1%). A finer k-mesh moved such values by under 0.01 eV on average (under 1%), and by 0.17 eV at most.", "Energies are electronic ones, extrapolated to no smearing, with no zero-point, thermal or entropy terms and no spin–orbit coupling. They hold for this slab and coverage, and the slab's size wasn't varied for this case."], "reacting_bonds": {"site_and_mechanism": "the two bonded atoms swap places directly, with no adatom or vacancy to help"}, "outcome": "Three saddles were found on the path.", "values": [{"quantity": "barrier", "definition": "The energy of saddle 2 less that of the surface before the step. It's the path's largest rise from a minimum to a later saddle.", "eV": {"r²SCAN+rVV10": 2.74, "HSE06-D3(BJ)": 2.84, "rev-vdW-DF2": 2.73, "RPBE": 2.88}, "agreement": "The slab's 3 methods with dispersion span 0.11 eV, or 4% of r²SCAN+rVV10's value.", "zero_point_term_to_add_eV": {"r²SCAN+rVV10": -0.02}}, {"quantity": "reverse barrier", "definition": "The energy of saddle 2 less that of intermediate 2. It's the largest such rise on the way back from the path's end. In HSE06-D3(BJ) and RPBE, another of the path's saddles or minima gives a larger value, which is the one given.", "eV": {"r²SCAN+rVV10": 1.57, "HSE06-D3(BJ)": 1.62, "rev-vdW-DF2": 1.61, "RPBE": 1.75}, "agreement": "The slab's 3 methods with dispersion span 0.05 eV, or 3% of r²SCAN+rVV10's value.", "zero_point_term_to_add_eV": {"r²SCAN+rVV10": -0.02}}, {"quantity": "reaction energy", "definition": "The energy of the path's end less that of the surface before the step. It's negative where the step releases energy. The product is the minimum in which this path ends, and may not be the lowest.", "eV": {"r²SCAN+rVV10": 1.26, "HSE06-D3(BJ)": 1.23, "rev-vdW-DF2": 1.16, "RPBE": 1.14}, "agreement": "The slab's 3 methods with dispersion agree on the sign, and span 0.10 eV, or 8% of r²SCAN+rVV10's value. RPBE, without dispersion, has the same sign as r²SCAN+rVV10.", "zero_point_term_to_add_eV": {"r²SCAN+rVV10": 0.0}}], "rate_constants": {"about": "log₁₀ of rates in s⁻¹ over one saddle at one site, by harmonic transition-state theory. Each takes its method's energies, and r²SCAN+rVV10's quantum vibrations of the atoms that the zero-point terms cover, with those under 50 cm⁻¹ raised to that. The spread is that of the methods with dispersion. It isn't the whole error, since tunnelling, other paths, anharmonic motion and the other atoms' entropy are left out. None is given where a barrier is too low for the theory, or from a molecule that the method binds by under 3kT. They haven't been checked against measurements, and aren't rates of growth or etching.", "tables": [{"of": "From the surface before the step over saddle 2.", "rates": [{"celsius": 400, "log10_per_second": {"r²SCAN+rVV10": -7.2, "HSE06-D3(BJ)": -7.9, "rev-vdW-DF2": -7.1, "RPBE": -8.2}, "spread_in_decades": 0.8}, {"celsius": 600, "log10_per_second": {"r²SCAN+rVV10": -2.5, "HSE06-D3(BJ)": -3.1, "rev-vdW-DF2": -2.4, "RPBE": -3.3}, "spread_in_decades": 0.7}, {"celsius": 800, "log10_per_second": {"r²SCAN+rVV10": 0.5, "HSE06-D3(BJ)": 0.0, "rev-vdW-DF2": 0.5, "RPBE": -0.2}, "spread_in_decades": 0.5}, {"celsius": 1000, "log10_per_second": {"r²SCAN+rVV10": 2.5, "HSE06-D3(BJ)": 2.1, "rev-vdW-DF2": 2.5, "RPBE": 1.9}, "spread_in_decades": 0.4}]}, {"of": "Backwards from intermediate 2 over saddle 2. In RPBE another saddle or minimum gives a larger rise, so there the step is probably slower.", "rates": [{"celsius": 400, "log10_per_second": {"r²SCAN+rVV10": 1.6, "HSE06-D3(BJ)": 1.3, "rev-vdW-DF2": 1.2, "RPBE": 0.7}, "spread_in_decades": 0.4}, {"celsius": 600, "log10_per_second": {"r²SCAN+rVV10": 4.2, "HSE06-D3(BJ)": 4.0, "rev-vdW-DF2": 4.0, "RPBE": 3.6}, "spread_in_decades": 0.2}, {"celsius": 800, "log10_per_second": {"r²SCAN+rVV10": 5.9, "HSE06-D3(BJ)": 5.8, "rev-vdW-DF2": 5.7, "RPBE": 5.4}, "spread_in_decades": 0.2}, {"celsius": 1000, "log10_per_second": {"r²SCAN+rVV10": 7.1, "HSE06-D3(BJ)": 6.9, "rev-vdW-DF2": 6.9, "RPBE": 6.6}, "spread_in_decades": 0.2}]}]}, "states": {"about": "All of these are r²SCAN+rVV10's, unless a key names another method. An atom's number is its place in the cell, and a bonded neighbour is any atom within about 1.3 times the sum of the covalent radii, which at a saddle can be a mere contact. Energies count from the surface before the step, with any arriving gas far away. An imaginary wavenumber is from DFT's curvature along a direction that the optimiser's model gave, so its size is a lower limit. Bader's charges are left out where their basins were doubtful, and on a slab with covalent bonds between like atoms, where their signs can mislead. Löwdin's are on another scale, and are too positive by the electrons that their orbitals miss, as their mean shows. Atoms' moments are Hirshfeld's. A slab's gap and edges are those of the whole thin slab at its k-points, surface states and underside included, so they aren't the material's own. Those points omit Γ, so they can overstate even the slab's gap, and serve only to compare states. The dipole is the whole cell's, and is positive where its positive end is on top.", "in_order": [{"state": "the surface before the step", "is": "a minimum", "energy_eV": 0.0, "bonded_neighbours_Å": {"C23": "Si11 1.98, Si7 1.98, Si39 2.00, Si38 2.04", "Si7": "C23 1.98, Cl151 2.06, Si19 2.41, Si8 2.45"}, "loewdin_charges_e": {"C23": -0.83, "Si7": 0.59, "mean of all atoms": 0.04}, "gap_eV": {"r²SCAN+rVV10": 1.55, "HSE06-D3(BJ)": 2.02}, "band_edges_from_the_vacuum_eV": {"r²SCAN+rVV10": {"highest_filled": -6.37, "lowest_empty": -4.82}, "HSE06-D3(BJ)": {"highest_filled": -6.71, "lowest_empty": -4.69}}, "dipole_e_Å": -1.24}, {"state": "the path's start", "is": "a minimum", "energy_eV": 0.0}, {"state": "saddle 1", "is": "a saddle", "energy_eV": 2.26, "imaginary_wavenumber_per_cm": 207, "bonded_neighbours_Å": {"C23": "Si7 1.85, Si11 1.90, Si39 1.91", "Si7": "C23 1.85, Cl151 2.05, Si19 2.45, Si38 2.54"}, "loewdin_charges_e": {"C23": -0.85, "Si7": 0.67, "mean of all atoms": 0.04}, "moments_muB": {"cell": 0.0, "Si8": 0.49, "C23": -0.21, "Si7": -0.14}, "gap_eV": {"r²SCAN+rVV10": 0.66, "HSE06-D3(BJ)": 0.98}, "dipole_e_Å": -1.19, "other_bonds_since_the_reactants": "Si7–Si38 formed, and Si7–Si8 and C23–Si38 parted"}, {"state": "intermediate 1", "is": "a minimum", "energy_eV": 1.03, "other_bonds_since_the_reactants": "Si7–Si38 and Si8–C23 formed, and Si7–Si8 and C23–Si38 parted"}, {"state": "saddle 2", "is": "a saddle", "energy_eV": 2.74, "imaginary_wavenumber_per_cm": 213, "bonded_neighbours_Å": {"C23": "Si7 1.82, Si39 1.92, Si8 1.98, Si11 2.01", "Si7": "C23 1.82, Cl151 2.04, Si38 2.32"}, "loewdin_charges_e": {"C23": -0.89, "Si7": 0.64, "mean of all atoms": 0.04}, "moments_muB": {"cell": 0.0, "Si19": 0.47, "Si7": -0.27}, "gap_eV": {"r²SCAN+rVV10": 0.42, "HSE06-D3(BJ)": 0.64}, "dipole_e_Å": -1.23, "other_bonds_since_the_reactants": "Si7–Si38 and Si8–C23 formed, and Si7–Si8, Si7–Si19 and C23–Si38 parted"}, {"state": "intermediate 2", "is": "a minimum", "energy_eV": 1.18, "bonded_neighbours_Å": {"C23": "Si7 1.88, Si8 1.94, Si19 2.05, Si39 2.06", "Si7": "C23 1.88, Cl151 2.07, Si38 2.44, Si11 2.46"}, "loewdin_charges_e": {"C23": -0.84, "Si7": 0.61, "mean of all atoms": 0.04}, "gap_eV": {"r²SCAN+rVV10": 1.51, "HSE06-D3(BJ)": 1.98}, "dipole_e_Å": -1.26, "other_bonds_since_the_reactants": "Si7–Si11, Si7–Si38, Si8–C23 and Si19–C23 formed, and Si7–Si8, Si7–Si19, Si11–C23 and C23–Si38 parted"}, {"state": "saddle 3", "is": "a saddle", "energy_eV": 2.27, "imaginary_wavenumber_per_cm": 209, "bonded_neighbours_Å": {"C23": "Si19 1.88, Si7 1.92, Si8 1.98", "Si7": "C23 1.92, Cl151 2.32, Si38 2.42, Si11 2.47, Si39 2.48"}, "loewdin_charges_e": {"C23": -0.57, "Si7": 0.47, "mean of all atoms": 0.04}, "gap_eV": {"r²SCAN+rVV10": 0.61, "HSE06-D3(BJ)": 1.05}, "dipole_e_Å": -1.26, "other_bonds_since_the_reactants": "Si7–Si11, Si7–Si38, Si7–Si39, Si8–C23 and Si19–C23 formed, and Si7–Si8, Si7–Si19, Si11–C23, C23–Si38 and C23–Si39 parted"}, {"state": "the path's end", "is": "a minimum", "energy_eV": 1.26, "bonded_neighbours_Å": {"C23": "Cl151 1.83, Si7 1.98, Si19 1.98, Si8 2.04", "Si7": "C23 1.98, Si39 2.34, Si38 2.42, Si11 2.44"}, "loewdin_charges_e": {"C23": -0.58, "Si7": 0.31, "mean of all atoms": 0.04}, "gap_eV": {"r²SCAN+rVV10": 1.61, "HSE06-D3(BJ)": 2.08}, "dipole_e_Å": -1.24, "other_bonds_since_the_reactants": "Si7–Si11, Si7–Si38, Si7–Si39, Si8–C23, Si19–C23 and C23–Cl151 formed, and Si7–Si8, Si7–Si19, Si7–Cl151, Si11–C23, C23–Si38 and C23–Si39 parted"}]}, "structures": {"about": "Positions in Å of the reacting groups and the atoms that hold them, with the vacuum along +z. The slab is periodic in its plane, so two bonded atoms may be printed a cell apart. The minima and saddles are r²SCAN+rVV10's.", "the path's start": "Si7 8.39 4.21 14.50; Si8 10.81 3.97 14.79; Si11 8.39 7.50 14.50; Si19 7.88 2.04 13.58; C23 8.00 5.85 13.47; Si38 6.18 5.85 12.55; Si39 9.58 5.85 12.26; Cl151 7.47 4.19 16.34", "saddle 1": "Si7 7.50 4.49 14.16; Si8 11.17 3.91 14.86; Si11 8.55 7.63 14.61; Si19 7.88 2.13 13.59; C23 8.23 6.08 13.56; Si38 5.98 5.73 12.55; Si39 9.66 5.91 12.31; Cl151 6.81 4.42 16.09", "saddle 2": "Si7 7.33 5.48 14.06; Si8 10.64 4.44 14.64; Si11 8.98 7.42 14.80; Si19 7.80 1.80 13.59; C23 9.15 5.57 14.01; Si38 5.74 5.77 12.40; Si39 9.99 5.87 12.31; Cl151 6.55 4.60 15.73", "saddle 3": "Si7 7.87 5.54 13.84; Si8 10.57 3.87 14.68; Si11 8.55 7.67 14.88; Si19 7.98 2.15 13.61; C23 8.67 3.82 14.15; Si38 5.88 5.81 12.50; Si39 9.69 5.85 12.18; Cl151 6.88 4.65 15.74", "the path's end": "Si7 8.01 5.61 13.64; Si8 10.56 3.90 14.73; Si11 8.53 7.65 14.86; Si19 8.01 2.19 13.64; C23 8.53 3.90 14.48; Si38 5.89 5.80 12.48; Si39 9.77 5.86 12.12; Cl151 7.66 3.91 16.09"}, "run_times": ["r²SCAN+rVV10 relaxation in our DFT code, with the learned potential PET-MAD choosing the steps, 4 runs (160 atoms): 107 to 137 s each on 16 vCPUs (AMD EPYC, Intel Xeon).", "r²SCAN+rVV10 single point in our DFT code, with a search for lower electronic states, 18 runs (160 atoms): 107 to 687 s each on 16 vCPUs (AMD EPYC, Intel Xeon).", "search for the step's paths with the learned potential PET-MAD and D3(BJ) (160 atoms): 8,630 s on 16 vCPUs (AMD EPYC).", "r²SCAN+rVV10 search for saddles and their ends in our DFT code, with the learned potential PET-MAD choosing the steps, 2 runs (160 atoms): 2,317 to 9,836 s each on 16 vCPUs (AMD EPYC).", "rev-vdW-DF2 single point in our DFT code, with a search for lower electronic states, 2 runs (160 atoms): 120 to 147 s each on 16 vCPUs (AMD EPYC).", "RPBE single point in our DFT code, with a search for lower electronic states, 2 runs (160 atoms): 65 to 93 s each on 16 vCPUs (AMD EPYC).", "HSE06-D3(BJ) single point in our DFT code, with a search for lower electronic states, 2 runs (160 atoms): 21 to 23 s each on one H200.", "rev-vdW-DF2 single points on 4 structures in our DFT code, with a search for lower electronic states (160 atoms): 769 s on 16 vCPUs (AMD EPYC).", "RPBE single points on 4 structures in our DFT code, with a search for lower electronic states (160 atoms): 702 s on 16 vCPUs (AMD EPYC).", "HSE06-D3(BJ) single points on 4 structures in our DFT code, with a search for lower electronic states (160 atoms): 103 s on one H200.", "r²SCAN+rVV10 force constants by finite differences in our DFT code, 6 runs (160 atoms): 561 to 4,806 s each on 16 vCPUs (AMD EPYC, Intel Xeon).", "ωB97M-V single point in our DFT code, with a search for lower electronic states (160 atoms): 71 s on one H200."]}